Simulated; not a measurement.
{"formula": "GaSb0.489P0.511", "space_group": "F-43m", "property": "random alloy", "of": {"alloy": "GaSb1-xPx", "x": 0.511}, "method": {"name": "r²SCAN+rVV10 on a special quasirandom cell of 90 atoms, at 0 K and without the entropy of mixing; the gap is HSE06's without spin–orbit coupling, self-consistent on one k-point, plus what a dense mesh adds in the end members, and with degenerate band edges averaged", "program": "The DFT code, and icet 4.0 for the arrangement", "known_error": "In our tests on 14 alloys of tetrahedral semiconductors, the gap (with spin–orbit coupling, where that was calculated) was on average 0.2 eV narrower than the measured one (mostly at low temperature); and outside the nitrides the bowing was on average 0.1 eV off, and usually too small."}, "notes": ["A point with no name holds a band edge of an end member, and in the alloy may lie on a valley's slope.", "The distances are means over each shared site's 4 nearest atoms.", "Our list of phases has no other structure of this formula, so none was compared.", "Coordinates of k are in the reciprocal axes of the conventional cell."], "caution": "Some of these results are doubtful; see the notes after them.", "values": {"band_gap_eV": 1.34, "band_gap_with_spin_orbit_eV": 1.2, "gap_type": "direct", "valence_top_at": "Γ", "conduction_bottom_at": "Γ", "gaps_to_the_conduction_edge_at_other_points_eV": {"L": 1.46, "near k = (0.85, 0, 0)": 1.59, "near k = (0.35, 0.35, 0.35)": 1.63}, "bowing_at_this_x_eV": 2.22, "bowing_with_spin_orbit_eV": 2.3, "end_members_gaps_in_this_structure_eV": {"GaSb": 0.87, "GaP": 2.25}, "mixing_energy_meV_per_atom": 55.5, "interaction_parameter_eV_per_shared_site": 0.445, "formation_energy_eV_per_atom": -0.308, "density_g_per_cm3": 5.05, "volume_Å3_per_atom": 23.84, "volume_above_vegards_law_percent": -0.3, "mean_nearest_neighbour_distances_Å": {"Ga–Sb": 2.6, "Ga–P": 2.4}}, "structure": {"cell": {"a": 5.757}, "sites": [["Ga", "4a", 0, 0, 0], [{"Sb": 0.489, "P": 0.511}, "4c", 0.25, 0.25, 0.25]], "relaxed_in": "r²SCAN+rVV10", "starting_structure": "one between the relaxed GaSb and GaP, both begun in the structure of GaSb, which is a calculated one from the Materials Project"}, "ground_state": {"method": "r²SCAN+rVV10", "program": "dft", "energy_above_hull_meV_per_atom": 56}, "notes_on_the_results": {"notes": ["The valence top is the mean of levels that lie up to 0.20 eV apart in this cell.", "The gap with spin–orbit coupling is HSE06's, less the 0.14 eV that the coupling takes from r²SCAN+rVV10's gap in this cell.", "The bowing is of the gap at Γ, which is 0.87 eV in GaSb and 2.87 in GaP.", "The structure is the supercell's average, in GaSb's symmetry, and the atoms lie up to 0.36 Å from its sites. A learned potential took the relaxation's first steps, and DFT finished it.", "The formation energy is relative to α-Ga, rhombohedral Sb and black P (measured enthalpies start from red P or else from white P, which lies higher)."]}, "run_times": {"this_property": ["r²SCAN+rVV10 single point, 7 runs (2 atoms): from 2 s (6×6×6 k-mesh) to 8 s (9×9×9 k-mesh) on 4 vCPUs, summing to 34 s.", "r²SCAN+rVV10 relaxation, 2 runs (2 atoms, 4 steps): 3 s (6×6×6 k-mesh) and 8 s (7×7×7 k-mesh) on 4 vCPUs.", "r²SCAN+rVV10 relaxation (90 atoms, 2×2×2 k-mesh, 4 steps): 7.2 min on 16 vCPUs (AMD EPYC).", "r²SCAN+rVV10 single point with band energies, 7 runs (2 atoms): from 1 s (6×6×6 k-mesh, bands at 8 k-points) to 14 s (7×7×7 k-mesh, bands at 83 k-points) on 4 vCPUs, summing to 29 s.", "r²SCAN+rVV10 single point with band energies (90 atoms, 1 k-point, bands at 16 k-points): 7.0 min on 16 vCPUs (AMD EPYC).", "r²SCAN+rVV10+SOC single point with band energies, 4 runs (2 atoms): from 7 s (6×6×6 k-mesh, bands at 8 k-points) to 12 s (6×6×6 k-mesh, with a search for the band edges) on 4 vCPUs, summing to 35 s.", "r²SCAN+rVV10+SOC single point with band energies (90 atoms, 1 k-point, bands at 1 k-point): 40 min on 16 vCPUs (AMD EPYC).", "The learned potential PET-MAD, first guess at the structure, which DFT may not use (2 atoms): 12 s on 4 vCPUs (AMD EPYC).", "The learned potential PET-MAD, relaxations of the shaken end members, with the choice of their supercell (90 atoms): 49 s on 4 vCPUs (AMD EPYC).", "HSE06 single point with band energies, 4 runs (2 atoms, bands at 5 k-points): from 5 s (6×6×6 k-mesh) to 16 s (45 k-points) on 16 vCPUs (AMD EPYC), summing to 43 s.", "icet and the learned potential PET-MAD, search for a special quasirandom structure, and its relaxation to start DFT from (90 atoms): 39 s on 4 vCPUs (AMD EPYC).", "HSE06 single point with unfolded bands (90 atoms, 1 k-point, bands at 5 k-points): 40 min on 32 vCPUs (Intel Xeon).", "Together these used 36 vCPU-hours.", "Of these, the runs added for a random alloy's supercell used 36 vCPU-hours.", "Its runs, timed or not, include those on its pure end members."]}}